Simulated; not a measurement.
{"formula": "La2Ni3AuGa4", "space_group": "P-4m2", "property": "optical response and colour of a metal", "method": {"name": "r²SCAN", "program": "dft", "known_error": "In our tests on 21 metals, its reflectance near 633 nm missed the measured one by 4 percentage points in the median, but by 19 to 28 in copper, TiN and AuAl₂, and in an earlier test by 38 in VN."}, "notes": ["The spectrum is that of independent particles, without local fields or spin–orbit coupling. The free electrons' damping isn't calculated, but taken as 0.1 eV. The transitions between bands are smeared by 0.1 eV, and their lifetimes, which would smooth peaks and dips, are left out.", "A reflectance is a flat surface's at normal incidence, and the colour is that of its mirror reflection in daylight. They and ε are means over polarisations. The film is free-standing and has that mean ε, and the sunlight is AM1.5G. The sphere is far smaller than the wavelength, and a value for a range is a mean over photon energy.", "r²SCAN misplaces the f levels of La, so the transitions from or to them are unreliable.", "The lowest plasmon is taken as the first energy at which ε₁ rises through zero with an ε₂ under 2, or under 5 if that zero is sharp. The strongest peak of energy loss can lie far higher. Over 8 eV ε₁ often grazes zero, so the plasmon can be many eV wide, and another zero could have counted. Its energy hasn't been tested against measurement."], "structure": {"cell": {"a": 4.259, "c": 10.036}, "sites": [["La", "2g", 0, 0.5, 0.2572], ["Ni", "1a", 0, 0, 0], ["Ni", "2g", 0, 0.5, 0.6228], ["Au", "1b", 0.5, 0.5, 0], ["Ga", "1c", 0.5, 0.5, 0.5], ["Ga", "1d", 0, 0, 0.5], ["Ga", "2g", 0, 0.5, 0.8617]], "relaxed_in": "r²SCAN", "starting_structure": "a calculated one from the Alexandria database"}, "values": {"unscreened_plasma_energy_of_free_electrons_eV": 4.27, "least_unscreened_plasma_energy_over_polarisations_eV": 3.16, "polarisation_of_plasmon_and_onset": "across c", "lowest_plasmon_eV": 13.06, "interband_onset_eV": null, "reflectance_percent": {"450 nm": 48, "550 nm": 56, "633 nm": 59, "650 nm": 60}, "permittivity_at_633_nm": {"ε1": -6.5, "ε2": 16}, "interband_ε2": {"0.5 eV": 92, "0.75 eV": 51, "1 eV": 27, "1.25 eV": 20, "1.5 eV": 18, "2 eV": 15, "3 eV": 10, "5 eV": 6.9}, "plasmonic_quality_−ε1/ε2_at_633_nm": 0.41, "colour_CIELAB": {"L*": 79, "a*": 3, "b*": 7, "C*": 8}, "sunlight_absorbed_by_an_opaque_piece_percent": 37, "daylight_through_a_10_nm_film_percent": 33, "width_of_hyperbolic_range_eV": 0.0, "absorption_of_a_small_sphere_in_water_um2_per_um3": {"400 to 700 nm": 22, "700 to 1350 nm": 6.0}, "mean_interband_ε2_from_800_to_2500_nm": 36}, "ground_state": {"method": "r²SCAN", "program": "dft", "energy_above_hull_meV_per_atom": 59, "magnetic_order": "none"}, "notes_on_the_results": {"notes": ["The free electrons' plasma energy is 4.27 eV (4.7 across c and 3.2 along c). The plasmon is given for light polarised across c, where the crystal conducts best. That polarisation's ε₁ first rises through zero at 3.57 eV, but with an ε₂ of 6.6 that is too damped to count as a plasmon. The lowest zero that is sharp, or has little loss, is the plasmon at 13.06 eV.", "Up to 8 eV, the mean ε₂ of the transitions between bands has local peaks of 8.8 at 4.4 eV and 7.7 at 6.0 eV. For light polarised across c, the ε₂ of the transitions between bands is already over 1 at 0.3 eV, the lowest energy that is looked at, so no onset is given. A clear window, in which it stays under 1 just above the plasmon, is looked for only where the plasmon lies under 5 eV.", "At 633 nm, depending on the polarisation, it reflects 61% across c and 56% along c, a contrast of 4 points by the unrounded values.", "The absorption of a small sphere of it in water has no strong, clear peak between 0.5 and 5 eV, but rises to 63 μm² per μm³ by 5 eV. The sphere's plasmon needs ε₁ near −3.5 and a small ε₂.", "From 4.98 eV to 5.76 eV, ε₁ is negative for one polarisation and positive for another, and that is the widest of several such stretches. But to count as hyperbolic it has to be larger in size than ε₂ in both, and no such range is 0.05 eV wide. Within that stretch it comes nearest at 5.38 eV, where ε is −1.5 + 6.4i across c and 1.5 + 6.4i along c."]}, "run_times": {"this_property": ["r²SCAN single point with independent-particle optics (10 atoms, 294 k-points, 147-point k-mesh for the optics, 171 bands, k·p interpolation between the k-points): 1.9 min on 4 vCPUs (AMD EPYC)."]}}